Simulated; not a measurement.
{"formula": "LiBaZr2F11", "space_group": "I4/m", "property": "lattice thermal conductivity", "of": {"temperature_K": 300}, "method": {"name": "the phonons' Boltzmann equation with three-phonon, four-phonon and isotope scattering, and wave-like tunnelling between branches, on forces from r²SCAN", "program": "The DFT code, phono3py 4.13 and FourPhonon 1.3, with our own scripts for the force constants", "known_error": "In our test of r²SCAN near 300 K on 44 crystals that are bonded in three dimensions, it lay typically 13% above single crystals' measured values and 50% above polycrystals', and one in ten was off by a factor of 2."}, "notes": ["The conductivity is a mean over directions, for the perfect lattice as it is at 0 K, whether or not that survives to this temperature.", "The force constants were fitted to the forces in 48 randomly displaced supercells, with Born charges found by perturbation theory with r²SCAN.", "The strongest bonds set the cubic forces' share, which says little of a loosely held atom.", "The carriers' medians are weighted by the heat that each mode carries, and that of the free path needn't be the product of the other two. These medians follow whichever modes still carry the heat, so more scattering can raise them.", "Branches are counted from the lowest at each wavevector.", "The phonons' mesh has 150 wavevectors, and a listed mode's share of the heat is that of all its equivalent wavevectors together. The modes nearest Γ also stand for the longer waves that the mesh misses, so their shares, and those of the lowest frequencies, depend on the mesh.", "Tunnelling between branches is in the conductivity, and is left out of the shares of the heat and of the medians.", "An element's sites are numbered in the order in which the structure lists them.", "Wavevectors q are in the reciprocal axes of the conventional cell.", "The remaining notes are on the crystal's structure and ground state.", "The gap of a halide in r²SCAN is typically 25 to 35% too narrow, by our tests."], "values": {"conductivity_W_per_m_K": 2.1, "conductivity_by_axis_W_per_m_K": {"a": 2.4, "b": 2.4, "c": 1.4}, "isotopically_pure_conductivity_W_per_m_K": 2.1, "conductivity_in_100_nm_grains_W_per_m_K": 1.8, "conductivity_by_axis_within_one_100_nm_grain_W_per_m_K": {"a": 2.0, "b": 2.0, "c": 1.2}, "frequency_below_which_heat_is_carried_in_100_nm_grains_cm-1": {"50%": 52, "90%": 208}, "percent_of_heat_by_the_lowest_three_branches_in_100_nm_grains": 69, "lattice_thermal_diffusivity_mm2_per_s": 0.75, "isochoric_heat_capacity_MJ_per_m3_K": 2.76, "heat_carriers": {"median_free_path_nm": 19, "median_speed_km_per_s": 2.6, "median_lifetime_ps": 5.9, "percent_of_heat_capacity_that_carries_half_the_heat": 0.55}, "frequency_below_which_heat_is_carried_cm-1": {"50%": 47, "90%": 180}, "percent_of_heat_by_frequency_cm-1": {"0 to 50": 55, "50 to 100": 30, "100 to 150": 4, "150 to 200": 2, "200 to 250": 2, "250 to 300": 1, "300 to 350": 1, "over 350": 4}, "percent_of_heat_by_branch": {"1": 22, "2": 32, "3": 22, "4": 1, "5": 2, "6": 1, "7 to 90": 21}, "modes_that_carry_the_most_heat": [{"branch": 3, "at": "q = (1/5, 0, 0)", "equivalent_wavevectors": 4, "frequency_cm-1": 44, "speed_km_per_s": 5.2, "lifetime_ps": 8.7, "percent_of_heat": 7.8}, {"branch": 2, "at": "q = (1/5, 0, 0)", "equivalent_wavevectors": 4, "frequency_cm-1": 23, "speed_km_per_s": 4.2, "lifetime_ps": 13, "percent_of_heat": 7.5}, {"branch": 2, "at": "q = (1/5, 1/5, 0)", "equivalent_wavevectors": 4, "frequency_cm-1": 34, "speed_km_per_s": 4.0, "lifetime_ps": 13, "percent_of_heat": 6.2}, {"branch": 3, "at": "q = (1/5, 0, 1/3)", "equivalent_wavevectors": 8, "frequency_cm-1": 56, "speed_km_per_s": 3.6, "lifetime_ps": 6.0, "percent_of_heat": 5.1}, {"branch": 2, "at": "q = (1/5, 0, 1/3)", "equivalent_wavevectors": 8, "frequency_cm-1": 39, "speed_km_per_s": 2.9, "lifetime_ps": 8.3, "percent_of_heat": 4.4}, {"branch": 3, "at": "q = (0, 0, 1/3)", "equivalent_wavevectors": 2, "frequency_cm-1": 47, "speed_km_per_s": 4.5, "lifetime_ps": 10, "percent_of_heat": 4.3}, {"branch": 1, "at": "q = (1/5, 0, 1/3)", "equivalent_wavevectors": 8, "frequency_cm-1": 29, "speed_km_per_s": 2.7, "lifetime_ps": 8.6, "percent_of_heat": 4.1}, {"branch": 3, "at": "q = (1/5, 1/5, 0)", "equivalent_wavevectors": 4, "frequency_cm-1": 59, "speed_km_per_s": 5.0, "lifetime_ps": 4.1, "percent_of_heat": 2.9}], "heat_capacity_weighted_anharmonic_linewidth_percent_of_frequency": 4.0, "cubic_forces_at_classical_thermal_displacements_percent_of_harmonic": 16, "four_phonon_percent_of_heat_carrying_phonons_scattering": 7, "tunnelling_percent_of_conductivity": 27}, "structure": {"cell": {"a": 8.182, "c": 11.259}, "sites": [["Li", "4d", 0, 0.5, 0.25], ["Ba", "4e", 0, 0, 0.1943], ["Zr", "8h", 0.2145, 0.3618, 0], ["F", "4c", 0, 0.5, 0], ["F", "8h", 0.118, 0.8116, 0], ["F", "16i", 0.0726, 0.2062, 0.3951], ["F", "16i", 0.1104, 0.3246, 0.1642]], "relaxed_in": "r²SCAN", "starting_structure": "a measured one from the Crystallography Open Database"}, "ground_state": {"method": "r²SCAN", "program": "dft", "energy_above_hull_meV_per_atom": 0, "magnetic_order": "none"}, "notes_on_the_results": {"notes": ["The conductivity would be 6% higher without four-phonon scattering, and unchanged in the relaxation-time approximation.", "Our own correction for the longest sound waves, which phono3py's mesh samples poorly, gives 14% of the conductivity.", "The grains' walls are taken to scatter every phonon. The conductivity in grains includes 0.56 W/(m K) of tunnelling, which was calculated again with the walls' scattering added to the modes' widths. The values by axis within one grain include tunnelling.", "Tunnelling isn't calculated again for the mean values without four-phonon scattering and with one isotope of each element, but is held at 0.56 W/(m K).", "By the fitted force constants, the lowest optical mode at Γ is 65 cm⁻¹, with 97% of its kinetic energy on F (53% on F3 and 21% on F4); and the lowest mode of the waves that double the cell, at the zone-boundary point q = (0, 0, 1), is 46 cm⁻¹, moving the atoms mostly perpendicular to c, with 36% of its kinetic energy on F (13% on F3 and 12% on F4), 35% on Zr and 28% on Ba. A mode can be low because its atoms are heavy, so these shares needn't show which atom is held most loosely.", "A separate calculation of its harmonic spectrum, by frozen waves, found no imaginary mode at its own wavevectors."]}, "run_times": {"this_property": ["Drawing of randomly displaced supercells: 2 s on 4 vCPUs (AMD EPYC).", "r²SCAN single point, 52 runs: from 6 s (120 atoms, 2 k-points) to 25 s (150 atoms, 2 k-points) on 16 vCPUs (AMD EPYC), summing to 11 min.", "r²SCAN DFPT permittivity and Born charges with their ground state (30 atoms, 3×3×3 k-mesh, further k-points of its own for the field's response): 14 s on 16 vCPUs (AMD EPYC).", "phono3py and FourPhonon, phonon Boltzmann transport with three-phonon scattering and randomly sampled four-phonon processes, after a fit of force constants to given forces (30 atoms, 150 three-phonon q-points): 4.0 min on 16 vCPUs (Intel Xeon).", "Together these used 4.2 vCPU-hours."]}}